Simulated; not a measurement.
{"film": "CoSi2", "face": "CoSi₂(110)", "precursor": "CoCp(CO)2", "co_reactants": ["SiH2I2"], "abbreviations": {"CpH": "cyclopentadiene, C5H6", "Cp": "cyclopentadienyl, C5H5"}, "about": "A calculated cycle of thermal atomic layer deposition (ALD), in growth on one face of the film itself, so it says nothing of nucleation on another material. Its values are calculated, and use a measurement only where they say so. The precursor and the process may never have been tried, and volatility wasn't calculated. * marks an adsorbed species, (g) a gas and (s) a solid. Formulas show which atoms are joined, and no multiple bonds.", "caveat": "In rev-vdW-DF2's tests of this slab with Cl, CO and an adatom, a finer k-mesh than the energies' moved an energy of adsorption by up to 0.03 eV (1.8%), a wider cell (where the site was the same) by 0.02 eV (1.3%), and more held layers by 0.03 eV (1.8%), where the percentages are of those energies' mean size.", "series": ["Thermal ALD on CoSi₂(110) with SiH2I2, in which the metal's precursor changes", "Thermal ALD on CoSi₂(110) from CoCp(CO)2, in which the co-reactant changes", "Thermal ALD from CoCp(CO)2 and SiH2I2, in which the film or its face changes"], "conditions": "CoCp(CO)2 at 10 Pa for 2 s, then SiH2I2 at 100 Pa for 10 s, each followed by 5 s in vacuum.", "method": {"slab": "The slab was cut from the crystal at rev-vdW-DF2's lattice (a = 5.349 Å), and is 7.6 Å thick, with its lowest 60% of atoms held and Co and Si outermost. In rev-vdW-DF2 its surface energy is 16% above that of the lowest face that was tried, (111), at chemical potentials midway between those of the film's equilibria with its two neighbouring solids.", "dft": "Plane-wave PAW DFT in our DFT code. Each adsorbed fragment and each step was calculated alone on a slab about 11 to 14 Å wide. Learned potentials proposed poses and paths, and rev-vdW-DF2 gave the structures and the adsorbates' harmonic vibrations. r²SCAN+rVV10, optB88-vdW and RPBE are single points on those. optB88-vdW is close kin to rev-vdW-DF2, so their agreement shows little. RPBE has no dispersion, and can leave a molecule unbound on those structures, which acts as a false barrier to its landing, so its kinetics means little for bulky precursors.", "network": "The steps were listed by rule: the loss of each ligand, the scissions of small fragments, chosen transfers of H and of ligands, and the ways to volatile products. A step outside that list may be faster. A metal complex or silane that any of our cycles doses is taken only in the pose in which it lands, even where a step makes it on the face. Some have a form that is lower by 0.2 to about 2 eV, so such a step can be far too slow. A larger ligand breaks down only by the one or two routes that a rough search with the learned potential PET-MAD found easiest, and takes H in one order. That choice matters: for one Ru precursor, adding other cycles' carbon fragments cut the growth 7 to 600 times, and the precursor's own deposition thousands of times.", "rates": "Harmonic transition-state theory, on the adsorbates' own modes less a saddle's lowest, with those under 50 cm⁻¹ raised to that, and ideal gases with their full entropy. There's no tunnelling, and equivalent paths count once. Diffusion and a molecule's landing in its adsorbed state are assumed to have no barrier. An atom joins or leaves a solid, with no barrier, as a bare adatom. On a flat face a lone one usually lies well above the solid, so the last ligand may leave more easily at a real step or island. A metal atom can also do so with one of the face's O, as at a kink, and in a further run with one halogen. Either can give etching, which may or may not be real. Where DFT's layers of a compound film's own elements, or of Al or Zn, gather into islands, atoms also pass straight between those and the solids, which can speed etching as well as growth, though a step's values are a lone adatom's. Other atoms first have to leave theirs.", "simulation": "Our own mean-field rate equations, with 15 sites a nm² and nothing fitted to measurements, ran from the clean face for up to 100 cycles. Residues can go on building up for thousands, so even a growth that isn't marked as still changing may later fall, or stop. By-products never return, one with a metal, Si or B but no C or H leaves no faster than its vapour pressure in that functional allows (where it isn't also a reactant, and the calculated solids and 100 Pa of O2 can make it up; RPBE's is often many powers of ten above the others', and can give false etching), and the face keeps its structure. In a cycle, residues stay on top and block the face, and a solid that their chemical potentials favour is only noted. The precursor was also run by itself, on the steps that all its cycles on this face share, and once more with its metal's carbides, nitrides, oxides and phosphides free to grow and one atomic layer of the film within reach. Any carbon of its own can also become graphite, with no barrier, in a third such run, and in no other. In those three its own O, and its N except on a nitride, are crowded as its other fragments are. No other solid has a surface of its own, so the model can miss the growth of an oxide that ends a real window. The cycles ended sooner only where they repeated exactly, or were very slow to integrate. Any others are marked as still changing if their deposit varied by over 5% plus 0.005 atoms a nm² in the last 30, unless they swing. A swing's mean can depend on the time steps. The metal and each calculated compound of the film's two elements can grow, with no barrier to nucleation or to mixing, though a bare metal atom reaches a compound only through its pure solid, and one atomic layer of the earlier film can react in each cycle, or in the whole of a reactant's run by itself. Many windows rest on that depth. Si or B that nothing takes up stays adsorbed, so its dose limits itself by assumption. Bare foreign adatoms that are under 1e-20 a site name no solid, unless the face also holds islands of them, or bare carbon chains.", "crowding": "A fragment's binding weakens as in DFT's layers of it, or of one with the same two or more atoms other than H, and steeply beyond the densest, which a small cell can make too sharp for a large ligand. Any other, and NH3, is raised by the layer's spreading pressure times its van der Waals footprint, and if it's volatile by at most its binding. Any attraction in DFT's layers is left out, unless single atoms gather into islands. A gas with a calculated vapour pressure counts as volatile above 1e-4 Pa, a sharp switch that can itself start or stop the growth. Only this cycle's own layers lend their curves, so another cycle on this face may crowd the same fragment differently. A molecule that may lie on top of the layer takes almost no room, so one that evaporates slowly can pile up past a layer. A metal complex's saddle is raised as its reactants are, and any other by the mean of its two sides. There are no hydrogen bonds between unlike species, so NH3 and H2O are hindered too much. In 5678 of our rev-vdW-DF2 calculations of a fragment or a saddle in a layer of another, made after this rule was chosen, the mean rise was 0.52 eV, and 0.80 eV by this rule, whose mean error was 0.50 eV (77% of the rises' mean size). 40% of those layers were of O, CO, Cl or F, and 75% on pure metals. A full layer can jam, since a step's products need their whole size in it, which can give a false lack of growth. Growth can be very sensitive to those sizes: making one residue 7% smaller cut one cycle's a hundredfold, and giving fragments that differ only in H their own sizes, in place of one, moved some onsets by over 200 K, in several functionals alike. The model also assumes that H crowds only H, that bare metal atoms crowd only each other, that a co-reactant's own O, N, halogen, Si, B, Al or Zn species crowd only each other (but for O beside a halide or oxide precursor), and that all the rest crowd each other. In DFT's layers those groups do crowd each other. The assumption stands in for a real layer's defects and for reactions on top of it, so the groups' amounts can add up to more than a real face holds. One further run has a single group. Where a layer was calculated in two cells, and its lone fragment binds more strongly in the wider one than in the narrower, that gain is left out, as is any smaller repulsion."}, "checks_against_measurements": ["This model missed our pass mark against published processes (70% of each outcome right, and temperatures within 50 K, better than guessing their median and 75% in order). So did an earlier version, whose cases guided its changes. It ran at its own doses, on flat faces, and is fitted to no case, but wasn't built blind to any. Growth counted, self-limited or not, at any temperature that the paper tried, unless one foreign solid stayed favoured. The figures are rev-vdW-DF2's. Its new cases are too few for a pass. Of 6 processes that grew the metal, it grew it in 3, but all of those are just old cases with one more dose. In 6 that grew an oxide or a nitride, it grew no metal, but nothing else either. For 7 precursors, its temperatures of decomposition were a mean 219 K from the published ones (42% of the absolute temperature; +162 K with its sign), or 120 K (23%; +40 K) if their carbon can become graphite, against 85 K for guessing their median. Many of the published ones are only upper bounds, and one is disputed. On the old cases, which are no test of the changes, it grew the metal in 19 of the 24 that did (RPBE in 4, and rev-vdW-DF2 in 2 if every adsorbate crowds every other), and wrongly in 3 of the 11 that didn't. It was off by 78 K (16%; +58 K) in 18 lowest reported temperatures of growth, against 47 K for guessing, and by 267 K (50%; +255 K) in 8 of decomposition, or 126 K (24%; +37 K) with graphite, against 86 K. Temperatures outside 50 to 650 °C count as those ends, and without graphite 9 of the 15 precursors didn't decompose below 650 °C. Most of the processes that grew the metal burn the ligands of Ru, Rh or Ir, and none confirms the model's growth from a chloride, or of a silicide or an aluminide.", "The model also missed our pass mark on published processes for Co, Cu, Ni, Pt, W and four nitrides, with no silicide or aluminide among them. They were listed beforehand, but the model was then changed after runs on closely related cycles, and a few weren't calculated. In rev-vdW-DF2 it grew the metal in 13 of 15 that did (7 if every adsorbate crowds every other, and 4 in RPBE), though two of those were only a Cu precursor's own decomposition. The count stayed at 13 until more of nitrogen's steps were added, which made it 14, but that came after these results had been seen, so the gain is no test. It grew the metal in just 2 of 12 more that had been set aside as poorer tests. It grew a conducting nitride in 2 of 10 that did, and only from 450 °C. Of 28 that gave an oxide, another nitride or nothing, it wrongly grew the conductor in 11 (4 with that crowding), and nothing in 14. With O₂ or O₃ as the only co-reactant, all 12 processes of Co, Cu, Ni and W really gave oxides, but it gave the metal in 7. It was off by a mean 122 K (23% of the absolute temperature; +89 K with its sign) in 11 lowest reported temperatures of growth, most of all on the nitrides, against 79 K for guessing their median. In 11 temperatures of decomposition, many only bounds and none on Cu or Ni, it was off by 264 K (51%; +264 K), or 135 K (26%; +84 K) with graphite, against 66 K. Those figures count as 650 °C the 2 that didn't grow below that, and the 7 that didn't decompose (1 with graphite).", "Against the tabulated enthalpies of 26 whole reactions of 12 precursors (halides, carbonyls and RuO₄), for each molecule of precursor, the mean absolute error was 1.57 eV (47% of the mean size) in rev-vdW-DF2, 1.59 (47%) in r²SCAN+rVV10, 1.94 (57%) in optB88-vdW and 1.76 (52%) in RPBE. Every one was too far uphill in every method, so the methods' spread doesn't show this error. VASP repeated three of them in all but RPBE, and was a further 0.05 to 0.36 eV uphill (2% to 13% of the error). In rev-vdW-DF2, 93 differences between them of over 0.3 eV (5.1 on average) were 15% off, and 95% had the right sign. So rev-vdW-DF2 missed our pass mark (0.5 eV and 15%). For 3 that burn two precursors' ligands, the mean absolute error was 5.53 eV (8.9% of the mean size) in rev-vdW-DF2, 4.46 (7.1%) in r²SCAN+rVV10, 5.67 (9.1%) in optB88-vdW and 4.88 (7.8%) in RPBE. So rev-vdW-DF2 missed our pass mark (the same).", "Against 15 barriers of small molecules on Ru, Rh, Ir and NiAl, derived from measurements (three are those of functionals that match molecular beams, one of them RPBE), the mean absolute error was 0.41 eV (46% of the mean size) in rev-vdW-DF2, 0.50 (55%) in r²SCAN+rVV10, 0.35 (39%) in optB88-vdW and 0.16 (18%) in RPBE. On average rev-vdW-DF2 put the 7 from the gas 0.56 eV (77%) too low, the 5 splittings on the surface 0.29 eV (31%) too low and the 3 recombinations 0.28 eV (22%) too high. In rev-vdW-DF2, 29 differences between them of over 0.2 eV (0.87 on average) were 58% off, and 86% had the right sign. So rev-vdW-DF2 missed our pass mark (0.2 eV and 25%, with differences under 50% off and 85% right in sign). RPBE met it. Trends between faces are barely tested. No measured case had a halogen, a precursor or a large ligand, or was on Mo or a silicide.", "Against 9 binding energies of H, O and small molecules on Ru, Rh and Ir, derived from measurements, the mean absolute error was 0.33 eV (29% of the mean size) in rev-vdW-DF2, 0.49 (43%) in r²SCAN+rVV10, 0.33 (29%) in optB88-vdW and 0.29 (25%) in RPBE. In rev-vdW-DF2, all of them were too strong. RPBE's error is mostly that of NH₃ and two alkanes, which it binds too weakly or not at all. In rev-vdW-DF2, 7 differences between them of over 0.2 eV (0.61 on average) were 25% off, and 100% had the right sign. So rev-vdW-DF2 missed our pass mark (0.2 eV and 25%, with differences under 50% off and 85% right in sign). Trends between faces are barely tested. No measured case had a halogen, a precursor or a large ligand, or was on Mo or a compound."], "this_network": {"fragments": 90, "steps": {"with a saddle": 123, "with no saddle on their lowest proposed path": 5, "with an estimated top": 2, "dropped, since a fragment of theirs falls apart by itself": 2}, "layers": 17}, "how_steps_are_given": "Each functional's list is the reaction energy and the barrier (electronic, in eV), and log10 of the rate constant per second at 200, 300 and 400 °C. All are for the bare face, and count from reactants that lie apart, so crowding changes them. A rate is the constant times each reactant's coverage, and a landing's is for one site at its dose's pressure. The bonds and the prefactor are rev-vdW-DF2's, and the prefactor goes with the electronic barrier at 300 °C. The lists of fastest steps rank only scissions, chosen transfers and desorption, and not additions or most other reverse steps, which may be faster.", "cycle": {"simulation": "rev-vdW-DF2's at 400 °C", "outcome": "no growth of CoSi2, with solid C favoured", "route": "A closed route for one unit of film, which doesn't run at any useful rate. It's pieced together from the commonest steps in any of that simulation's cycles, with a preference for taking up a co-reactant and for ordinary by-products.", "net": {"reaction": "CoCp(CO)2(g) + 5/2 SiH2I2(g) → CoSi2(s) + CpH(g) + 1/2 SiI2(g) + 2 CO(g) + 4 HI(g)", "electronic energy, and free energy at 200, 300 and 400 °C with each gas at 1 bar, in eV": {"rev-vdW-DF2": [3.25, 0.53, 0.02, -0.49], "r²SCAN+rVV10": [3.66, 0.94, 0.42, -0.08], "optB88-vdW": [3.56, 0.83, 0.32, -0.19], "RPBE": [3.28, 0.56, 0.05, -0.46]}, "agreement": "The functionals agree on the sign at 300 °C, where they differ by up to 0.40 eV, or 198% of its mean size.", "by_other_methods": {"about": "Enthalpy at 298 K, partly from measurement. The gases and the solid's free atoms are in each method, in Gaussians, with rev-vdW-DF2's vibrations. The atoms condense by their elements' measured enthalpies of sublimation (CRC Handbook, 2000), and a compound forms from its elements in rev-vdW-DF2. It has no spin–orbit coupling, whose lowering of a heavy atom would put deposition further downhill. No rate or simulation uses it. Against the tabulated enthalpies of 12 reductions of gaseous halides and oxides by H₂, the mean absolute error was 0.46 eV (20% of the mean size) in ωB97M-V, 0.55 (23%) in ωB97M(2) and 0.35 (15%) in CCSD(T). So ωB97M-V missed our pass mark (0.5 eV and 15%). On the 26 reactions by which the slabs' methods were checked, the mean absolute error was 0.72 eV (21% of the mean size) in ωB97M-V, 0.85 (25%) in ωB97M(2) and 0.32 (9.4%) in CCSD(T). On the 3 that burn ligands, the mean absolute error was 1.68 eV (2.7% of the mean size) in ωB97M-V, 1.68 (2.7%) in ωB97M(2) and 0.32 (2.1%) in CCSD(T) (on the 1 that gave a value). No scored case had Rh or Ir. The double hybrid ωB97M(2) can break down on Ni and Co complexes: it gives 4.0 eV for Ni(CO)4 → Ni + 4 CO, over twice CCSD(T)'s 1.9. No scored case had Co.", "enthalpy_at_25_°C_eV": {"ωB97M-V": 1.42, "ωB97M(2)": 4.53}}}, "doses": [{"dose": "CoCp(CO)2", "sum": "CoCp(CO)2(g) + 3 Si* → CoSi2(s) + cyclo[CH(Si)CHCHCHCH]* + 2 CO(g)", "steps": [{"step": "CoCp(CO)2(g) → CoCp(CO)2*", "rev-vdW-DF2": [-1.81, 0.0, 3.8, 3.7, 3.7], "r²SCAN+rVV10": [-2.11, 0.0, 3.8, 3.7, 3.7], "optB88-vdW": [-1.82, 0.0, 3.8, 3.7, 3.7], "RPBE": [-0.28, 0.0, 1.3, 0.9, 0.6]}, {"step": "CoCp(CO)2* → CoCp(CO)* + CO*, with no saddle by assumption", "note": "Many starts of CoCp(CO)2* fell apart as they relaxed on the learned potential PET-MAD, so the simulation lets it split and rejoin with no saddle, beside any path that has one. DFT didn't test that.", "reaction_energy_eV": {"rev-vdW-DF2": -1.24, "r²SCAN+rVV10": -1.34, "optB88-vdW": -1.21, "RPBE": -1.46}}, {"step": "CoCp(CO)* → Co(Cp)* + CO*", "rev-vdW-DF2": [-0.5, 0.61, 6.3, 7.4, 8.2], "r²SCAN+rVV10": [-0.5, 0.77, 4.6, 6.0, 7.0], "optB88-vdW": [-0.33, 0.54, 7.0, 8.0, 8.7], "RPBE": [-0.25, 0.61, 6.3, 7.5, 8.2], "bonds_at_the_saddle": "Co–C 2.36 Å", "log10_prefactor": 12.8}, {"step": "Co(Cp)* → Co* + (Cp)*", "rev-vdW-DF2": [-0.43, 0.39, 10.0, 10.7, 11.2], "r²SCAN+rVV10": [-0.44, 0.43, 9.5, 10.3, 10.9], "optB88-vdW": [-0.53, 0.29, 11.0, 11.5, 11.9], "RPBE": [-0.49, 0.19, 12.1, 12.4, 12.7], "bonds_at_the_saddle": "Co–C 2.67 Å", "log10_prefactor": 14.1}, {"step": "(Cp)* + Si* → cyclo[CH(Si)CHCHCHCH]*", "rev-vdW-DF2": [0.09, 0.74, 7.1, 8.5, 9.5], "r²SCAN+rVV10": [0.11, 0.95, 4.8, 6.7, 7.9], "optB88-vdW": [0.14, 0.76, 6.8, 8.3, 9.3], "RPBE": [-0.32, 0.59, 8.7, 9.9, 10.7], "bonds_at_the_saddle": "Si–C 2.54 Å", "log10_prefactor": 15.0}, {"step": "CO* → CO(g)", "times": "2", "rev-vdW-DF2": [1.72, 1.72, -1.8, 1.2, 3.3], "r²SCAN+rVV10": [1.85, 1.85, -3.2, 0.1, 2.4], "optB88-vdW": [1.71, 1.71, -1.7, 1.3, 3.4], "RPBE": [1.39, 1.39, 1.7, 4.1, 5.8], "log10_prefactor": 16.3}, {"step": "Co* → Co(s)", "reaction_energy_eV": {"rev-vdW-DF2": 1.18, "r²SCAN+rVV10": 1.08, "optB88-vdW": 1.07, "RPBE": 1.26}}, {"step": "Co(s) + Si* → CoSi(s)", "reaction_energy_eV": {"rev-vdW-DF2": -1.18, "r²SCAN+rVV10": -0.94, "optB88-vdW": -1.02, "RPBE": -1.03}}, {"step": "CoSi(s) + Si* → CoSi2(s)", "reaction_energy_eV": {"rev-vdW-DF2": -0.18, "r²SCAN+rVV10": -0.16, "optB88-vdW": -0.19, "RPBE": -0.08}}]}, {"dose": "SiH2I2", "sum": "cyclo[CH(Si)CHCHCHCH]* + 5/2 SiH2I2(g) → CpH(g) + 1/2 SiI2(g) + 4 HI(g) + 3 Si*", "steps": [{"step": "cyclo[CH(Si)CHCHCHCH]* → (Cp)* + Si*", "rev-vdW-DF2": [-0.09, 0.66, 6.1, 7.2, 8.0], "r²SCAN+rVV10": [-0.11, 0.84, 4.1, 5.6, 6.7], "optB88-vdW": [-0.14, 0.63, 6.4, 7.5, 8.3], "RPBE": [0.32, 0.91, 3.4, 5.0, 6.2], "bonds_at_the_saddle": "Si–C 2.54 Å", "log10_prefactor": 13.0}, {"step": "SiH2I2(g) → SiH2I2*", "times": "5/2", "rev-vdW-DF2": [-0.98, 0.0, 4.7, 4.6, 4.6], "r²SCAN+rVV10": [-1.06, 0.0, 4.7, 4.6, 4.6], "optB88-vdW": [-1.03, 0.0, 4.7, 4.6, 4.6], "RPBE": [0.03, 0.03, -0.3, 0.0, 0.3]}, {"step": "SiH2I2* → SiHI2* + H*, with no saddle by assumption", "times": "5/2", "note": "Many starts of SiH2I2* fell apart as they relaxed on the learned potential PET-MAD, so the simulation lets it split and rejoin with no saddle, beside any path that has one. DFT didn't test that.", "reaction_energy_eV": {"rev-vdW-DF2": -0.91, "r²SCAN+rVV10": -1.12, "optB88-vdW": -0.78, "RPBE": -0.73}}, {"step": "SiHI2* → SiI2* + H*", "times": "5/2", "rev-vdW-DF2": [-0.06, 0.25, 10.9, 11.3, 11.6], "r²SCAN+rVV10": [-0.04, 0.28, 10.6, 11.1, 11.4], "optB88-vdW": [0.01, 0.27, 10.7, 11.1, 11.4], "RPBE": [-0.06, 0.07, 12.7, 12.8, 12.9], "bonds_at_the_saddle": "Si–H 2.14 Å", "log10_prefactor": 13.5}, {"step": "(Cp)* + H* → CpH*", "rev-vdW-DF2": [-0.21, 0.65, 6.3, 7.5, 8.4], "r²SCAN+rVV10": [-0.19, 0.68, 6.0, 7.3, 8.2], "optB88-vdW": [-0.21, 0.69, 5.9, 7.2, 8.1], "RPBE": [-0.32, 0.79, 4.8, 6.3, 7.3], "bonds_at_the_saddle": "C–H 1.70 Å", "log10_prefactor": 13.2}, {"step": "CpH* → CpH(g)", "rev-vdW-DF2": [1.58, 1.58, 2.4, 5.2, 7.1], "r²SCAN+rVV10": [1.9, 1.9, -1.0, 2.4, 4.8], "optB88-vdW": [1.51, 1.51, 3.2, 5.8, 7.7], "RPBE": [0.4, 0.4, 13.0, 13.1, 13.1], "log10_prefactor": 19.1}, {"step": "SiI2* → SiI* + I*", "times": "2", "rev-vdW-DF2": [-0.55, 0.27, 9.5, 10.0, 10.3], "r²SCAN+rVV10": [-0.93, 0.16, 10.7, 11.0, 11.2], "optB88-vdW": [-0.44, 0.24, 9.8, 10.3, 10.6], "RPBE": [-0.71, 0.2, 10.2, 10.6, 10.9], "bonds_at_the_saddle": "I–Si 3.32 Å", "log10_prefactor": 12.4}, {"step": "SiI2* → SiI2(g)", "times": "1/2", "rev-vdW-DF2": [2.68, 2.68, -10.4, -5.7, -2.4], "r²SCAN+rVV10": [2.99, 2.99, -13.8, -8.5, -4.7], "optB88-vdW": [2.58, 2.58, -9.4, -4.8, -1.6], "RPBE": [1.67, 1.67, 0.3, 3.2, 5.2], "log10_prefactor": 17.8}, {"step": "SiI* → Si* + I*", "times": "2", "rev-vdW-DF2": [0.08, 0.39, 8.5, 9.3, 9.8], "r²SCAN+rVV10": [0.06, 0.54, 7.0, 8.0, 8.7], "optB88-vdW": [0.0, 0.35, 9.0, 9.7, 10.1], "RPBE": [0.31, 0.72, 5.1, 6.4, 7.3], "bonds_at_the_saddle": "Si–I 3.06 Å", "log10_prefactor": 12.7}, {"step": "H* + I* → HI*", "times": "4", "rev-vdW-DF2": [1.24, 1.34, -0.2, 2.3, 4.0], "r²SCAN+rVV10": [1.54, 1.64, -3.3, -0.3, 1.8], "optB88-vdW": [1.17, 1.3, 0.3, 2.6, 4.3], "RPBE": [1.07, 1.21, 1.2, 3.4, 5.0], "bonds_at_the_saddle": "I–H 1.73 Å", "log10_prefactor": 14.1}, {"step": "HI* → HI(g)", "times": "4", "rev-vdW-DF2": [0.53, 0.53, 9.4, 10.3, 10.8], "r²SCAN+rVV10": [0.58, 0.58, 8.9, 9.9, 10.5], "optB88-vdW": [0.57, 0.57, 9.1, 9.9, 10.6], "RPBE": [0.09, 0.09, 13.0, 13.1, 13.1], "log10_prefactor": 14.9}]}]}, "competing_reactions": {"fastest_steps_of_each_reactant_and_ligand": {"CoCp(CO)2*": [{"step": "CoCp(CO)2* → CoCp(CO)* + CO*, with no saddle by assumption", "values": "as above"}, {"step": "CoCp(CO)2* → Co(CO)2* + (Cp)*", "rev-vdW-DF2": [-0.62, 0.33, 10.1, 10.8, 11.2], "r²SCAN+rVV10": [-0.67, 0.3, 10.5, 11.1, 11.4], "optB88-vdW": [-0.61, 0.29, 10.6, 11.2, 11.5], "RPBE": [-0.66, 0.21, 11.5, 11.9, 12.2], "bonds_at_the_saddle": "Co–C 2.85 Å", "log10_prefactor": 13.7}, {"step": "CoCp(CO)2* → CoCp(CO)* + CO*", "rev-vdW-DF2": [-1.24, 0.38, 9.1, 9.8, 10.3], "r²SCAN+rVV10": [-1.34, 0.5, 7.8, 8.7, 9.3], "optB88-vdW": [-1.21, 0.33, 9.6, 10.2, 10.6], "RPBE": [-1.46, 0.45, 8.3, 9.2, 9.7], "bonds_at_the_saddle": "Co–C 2.19 Å", "log10_prefactor": 13.1}, {"step": "CoCp(CO)2* → CoCp(CO)2(g)", "rev-vdW-DF2": [1.81, 1.81, -0.7, 2.6, 4.8], "r²SCAN+rVV10": [2.11, 2.11, -3.9, -0.1, 2.6], "optB88-vdW": [1.82, 1.82, -0.8, 2.5, 4.8], "RPBE": [0.28, 0.28, 13.0, 13.1, 13.1], "log10_prefactor": 18.4}], "SiH2I2*": [{"step": "SiH2I2* → SiHI2* + H*, with no saddle by assumption", "values": "as above"}, {"step": "SiH2I2* → SiHI2* + H*", "note": "Its lowest proposed path had no saddle. Any further barrier is the height of a pose on that path over the lowest one.", "rev-vdW-DF2": [-0.91, 0.21, 10.8, 11.3, 11.7], "r²SCAN+rVV10": [-1.12, 0.26, 10.3, 10.9, 11.3], "optB88-vdW": [-0.78, 0.17, 11.3, 11.7, 12.0], "RPBE": [-0.73, 0.06, 12.4, 12.6, 12.8], "log10_prefactor": 13.2}, {"step": "SiH2I2* → SiH2I* + I*", "rev-vdW-DF2": [-1.14, 0.26, 10.0, 10.5, 10.8], "r²SCAN+rVV10": [-1.37, 0.33, 9.3, 9.9, 10.3], "optB88-vdW": [-1.03, 0.29, 9.6, 10.2, 10.5], "RPBE": [-0.98, 0.34, 9.1, 9.7, 10.2], "bonds_at_the_saddle": "Si–I 2.64 Å", "log10_prefactor": 12.8}, {"step": "SiH2I2* → SiH2I2(g)", "rev-vdW-DF2": [0.98, 0.98, 7.3, 8.9, 10.0], "r²SCAN+rVV10": [1.06, 1.06, 6.4, 8.2, 9.4], "optB88-vdW": [1.03, 1.03, 6.7, 8.4, 9.6], "RPBE": [-0.03, 0.0, 13.0, 13.1, 13.1], "log10_prefactor": 17.5}], "(Cp)*": [{"step": "(Cp)* → CHCHCHCHCH*", "rev-vdW-DF2": [0.03, 0.83, 5.4, 6.9, 7.9], "r²SCAN+rVV10": [-0.09, 0.69, 6.9, 8.2, 9.0], "optB88-vdW": [0.0, 0.94, 4.3, 6.0, 7.1], "RPBE": [-0.03, 0.84, 5.3, 6.8, 7.9], "bonds_at_the_saddle": "C–C 2.19 Å", "log10_prefactor": 14.2}, {"step": "(Cp)* → cyclo[CCHCHCHCH]* + H*", "rev-vdW-DF2": [0.38, 1.23, 2.4, 4.4, 5.9], "r²SCAN+rVV10": [0.28, 1.17, 3.0, 4.9, 6.3], "optB88-vdW": [0.4, 1.3, 1.6, 3.8, 5.3], "RPBE": [0.31, 1.41, 0.5, 2.8, 4.5], "bonds_at_the_saddle": "C–H 1.82 Å", "log10_prefactor": 15.2}], "CO*": [{"step": "CO* → CO(g)", "values": "as above"}, {"step": "CO* → C* + O*", "rev-vdW-DF2": [-0.12, 2.06, -9.5, -5.8, -3.2], "r²SCAN+rVV10": [-0.36, 2.14, -10.3, -6.5, -3.8], "optB88-vdW": [-0.15, 2.07, -9.5, -5.8, -3.2], "RPBE": [0.16, 2.39, -13.0, -8.6, -5.6], "bonds_at_the_saddle": "C–O 1.78 Å", "log10_prefactor": 12.4}]}, "the_precursor_alone": {"about": "One dose and purge of the precursor on the clean face at 400 °C, in rev-vdW-DF2's simulation.", "gases_given_off_less_taken_up_per_nm2": {"CO(g)": 14, "CoCp(CO)2(g)": -7.3, "H2(g)": 2.7, "C2H2(g)": 1.0, "CH2CHCCH(g)": 0.022}, "left_on_each_nm2": {"Co*": 5.0, "CHCHCCHCH*": 3.2, "cyclo[CH(Si)CHCHCHCH]*": 2.8, "CHCC*": 1.0, "CHCHCHCCH*": 0.14, "Co(cyclo[CCHCHCHCH])*": 0.11}, "one_of_its_routes": "CoSi2(s) + CoCp(CO)2(g) → CoSi(s) + Co* + cyclo[CH(Si)CHCHCHCH]* + 2 CO(g)", "steps": [{"step": "CoCp(CO)2(g) → CoCp(CO)2*", "values": "as above"}, {"step": "CoCp(CO)2* → CoCp(CO)* + CO*, with no saddle by assumption", "values": "as above"}, {"step": "CoCp(CO)* → Co(Cp)* + CO*", "values": "as above"}, {"step": "Co(Cp)* → Co* + (Cp)*", "values": "as above"}, {"step": "CO* → CO(g)", "times": "2", "values": "as above"}, {"step": "CoSi2(s) → CoSi(s) + Si*", "reaction_energy_eV": {"rev-vdW-DF2": 0.18, "r²SCAN+rVV10": 0.16, "optB88-vdW": 0.19, "RPBE": 0.08}}, {"step": "(Cp)* + Si* → cyclo[CH(Si)CHCHCHCH]*", "values": "as above"}]}, "by_thermodynamics": {"about": "Each reactant's most favourable overall reaction by itself or with the film, whatever its rate, among the calculated solids and this network's gases, by rev-vdW-DF2's free energy at 300 °C.", "CoCp(CO)2": {"reaction": "9 CoSi2(s) + CoCp(CO)2(g) → 10 CoSi(s) + SiO2(s) + 7 SiC(s) + 5/2 H2(g)", "electronic energy, and free energy at 200, 300 and 400 °C with each gas at 1 bar, in eV": {"rev-vdW-DF2": [-9.93, -10.2, -10.16, -10.11], "r²SCAN+rVV10": [-10.56, -10.84, -10.8, -10.74], "optB88-vdW": [-10.26, -10.53, -10.5, -10.44], "RPBE": [-6.83, -7.1, -7.07, -7.01]}, "agreement": "The functionals agree on the sign at 300 °C, where they differ by up to 3.73 eV, or 39% of its mean size."}, "SiH2I2": {"reaction": "SiH2I2(g) → 1/2 Si(s) + 1/2 SiI4(g) + H2(g)", "electronic energy, and free energy at 200, 300 and 400 °C with each gas at 1 bar, in eV": {"rev-vdW-DF2": [-0.11, -0.29, -0.32, -0.35], "r²SCAN+rVV10": [-0.06, -0.24, -0.27, -0.3], "optB88-vdW": [-0.1, -0.27, -0.3, -0.34], "RPBE": [0.06, -0.11, -0.14, -0.17]}, "agreement": "The functionals agree on the sign at 300 °C, where they differ by up to 0.18 eV, or 70% of its mean size."}}, "decomposition_in_the_gas": {"method": "Single points in Gaussian bases in our DFT code, on PBE0-D3(BJ) structures, for the single steps that a search with the learned potential OrbMol-v2 found likeliest. Saddles have transition-state theory's rates, and bonds that break without one a ceiling, from rejoining at every collision. The rates are for 10 Pa of the vapour in 100 Pa of N2, and are forward ones alone, so less is lost where the products rejoin. Surfaces, chains and routes of several steps aren't counted, and can be far faster. Against 5 measured rates of silanes' and aluminium alkyls' eliminations at high pressure, the rates were off by a mean factor of 18.1 in ωB97M-V, 19.8 in PBE0-D3(BJ) and 86.0 in r²SCAN-D4. As free-energy barriers, in ωB97M-V, 8 differences between them of over 0.2 eV (0.68 on average) were 29% off, and 100% had the right sign. So ωB97M-V missed our pass mark (tenfold, with differences under 50% off and 85% right in sign). No transition metal's rate was checked, nor the slowing at low pressure. These rates aren't in the simulation.", "CoCp(CO)2": {"fastest_at_400_°C": "CoCp(CO)2 → CoCp(CO) + CO", "doubts": ["Some of these results are doubtful; see the notes after them."], "log10 of a ceiling on the calculated channels' forward rate per second at 200, 300 and 400 °C": {"ωB97M-V": [4.1, 5.4, 6.0], "PBE0-D3(BJ)": [2.8, 4.5, 5.5], "r²SCAN-D4": [-2.6, 1.0, 3.4], "ωB97M(2)": [-14.5, -8.8, -4.8], "CCSD(T)": [-1.1, 2.2, 4.2]}, "notes_on_the_results": {"doubts": ["The fastest channel, CoCp(CO)2 → CoCp(CO) + CO, needs a change of spin, so its real rate may be lower by many powers of ten.", "ωB97M-V's energy of CoCp(CO)2 → CoCp(CO) + CO is 66 kJ/mol below CCSD(T)'s 187 (both electronic), so the main value is unsure.", "The energy of CoCp(CO)2 → CoCp(CO) + CO by ωB97M(2) lies 108 kJ/mol outside the other functionals' 121 to 201 (all electronic). Either side may be wrong."]}}, "SiH2I2": {"fastest_at_400_°C": "SiH2I2 → SiHI + HI", "log10 of the calculated channels' forward rate per second at 200, 300 and 400 °C": {"ωB97M-V": [-13.2, -8.7, -5.7], "PBE0-D3(BJ)": [-14.2, -9.5, -6.2], "r²SCAN-D4": [-14.1, -9.3, -6.1], "ωB97M(2)": [-13.8, -9.3, -6.1], "CCSD(T)": [-13.5, -9.0, -5.8]}}}}, "simulated_growth": {"about": "Simulated every 25 °C. Growth is the metal's atoms a nm² in the last cycle, and counts from 0.15. It's unlimited, as in chemical vapour deposition, if it's over 30 or if a dose of the precursor by itself still deposits over a quarter as much after 200 to 1,900 s of it, on the shared steps, which lack any traps or routes that this cycle's add. That deposit may then still be changing, by tenfold or more. What one reactant deposits otherwise is named at about that share, and etching is a net loss of the metal. Such rates assume an endless supply of gas. Self-limited growth needn't be saturated, since the cycle may clear the residues that stop a reactant by itself. A window is where growth is self-limited, the metal's share of the deposit is within 9 at.% of the film's, the precursor doesn't go on depositing with its residues, and no foreign solid is named. One is named only if it's favoured at the end of every dose (in unlimited growth, of the precursor's), among the elements and the incomplete set of compounds, nearly all binary, that were calculated. The face also has to hold over one atom a nm² of each of its foreign elements, even if only in whole ligands, so a solid may be favoured within a window too. Of several, the one that gains most for each of its atoms is named, though another may be more stable. All four functionals put every checked deposition from a halide, a carbonyl or RuO4 too far uphill, by about half of its enthalpy's mean size, so a lack of growth, or etching, may be false even where they agree.", "doubt": "As the precursor lands, a ligand already lets go of much of its hold on the metal, so its binding includes that, and its first barriers aren't those of the whole molecule. Whether a search finds such a form is partly chance, and can make similar precursors' binding differ by over 2 eV. The precursor's carbon has no sink in the model's main runs, so any that stays shuts the face, and limits the growth by assumption. A lack of deposition by the precursor alone, or a window's upper end, is therefore no sign that it's stable. In the other limit, if its carbon can also become graphite with no barrier, which may be too easy, the precursor alone first goes on depositing at 450 °C in rev-vdW-DF2. Only bare C atoms and chains become graphite, so any other fragments can jam the face, and delay that by over 100 K.", "rev-vdW-DF2": {"outcomes": {"50 °C": "no growth of CoSi2", "75 to 650 °C": "no growth of CoSi2, with solid C favoured"}, "°C": [100, 150, 200, 250, 300, 350, 400], "Co in a cycle": [0.0063, 0, 0, 0, 0, 0, 0], "Si in a cycle": [0.013, 0, 0, 0, 0, 0, 0], "Co from the precursor alone, with no sink for its carbon": [0, 0, 0, 0, 0, 0.0056, 0], "Co from the precursor alone, if its residues can form solids, and its carbon graphite, with no barrier": [0, 0, 0, 0, 0, 0.0054, 0.019], "still_changing_in_the_last_cycle": "50 and 100 °C", "earlier_cycles_that_did_grow_where_the_last_doesn't,_if_ten_or_more": {"75 °C": 10}, "C left in broken ligands by its first dose": [33, 37, 37, 37, 37, 36, 34], "at_400_°C_where_the_cycles_give_no_growth": {"left_on_each_nm2": {"Si*": 4.8, "CHCHCCHCH*": 3.9, "cyclo[CH(Si)CHCHCHCH]*": 2.1, "CHCC*": 1.2}, "most_limiting_step": "None was confirmed. Making (Cp)* → CHCHCHCHCH* ten times faster both ways raises the growth a few cycles later from 1.4e-06 to 5.7e-06, the most of 33 tried that pile up no residue, but that gain fades. Over the last 20 of 200 more cycles the mean growth is 2.7e-07 with that haste, and 2.2e-07 without. No other step was followed so long."}}, "r²SCAN+rVV10": {"outcomes": {"50 to 100 °C": "no growth of CoSi2", "125 to 650 °C": "no growth of CoSi2, with solid C favoured"}, "°C": [100, 150, 200, 250, 300, 350, 400], "Co in a cycle": [0.005, 0, 0, 0, 0, 0, 0], "Si in a cycle": [0.01, 0, 0, 0, 0, 0, 0], "Co from the precursor alone, with no sink for its carbon": [0, 0, 0, 0, 0, 0, 0], "Co from the precursor alone, if its residues can form solids, and its carbon graphite, with no barrier": [0, 0, 0, 0, 0, 0, 0], "still_changing_in_the_last_cycle": "125 °C", "C left in broken ligands by its first dose": [37, 38, 39, 40, 40, 40, 40], "at_400_°C_where_the_cycles_give_no_growth": {"left_on_each_nm2": {"CHCHCCHCH*": 4.2, "cyclo[CH(Si)CHCHCHCH]*": 2.9, "Si*": 1.0, "CHCHCHCCH*": 0.65}, "most_limiting_step": "None was confirmed. Making (Cp)* → CHCHCHCHCH* ten times faster both ways raises the growth a few cycles later from 1.3e-05 to 7.8e-05, the most of 15 tried that pile up no residue, but that gain fades. Over the last 20 of 200 more cycles the mean growth is 4.3e-06 with that haste, and 3.4e-06 without. No other step was followed so long."}}, "optB88-vdW": {"outcomes": {"50 °C": "no growth of CoSi2", "75 to 650 °C": "no growth of CoSi2, with solid C favoured"}, "°C": [100, 150, 200, 250, 300, 350, 400], "Co in a cycle": [0, 0, 0, 0, 0, 0, 0], "Si in a cycle": [0, 0, 0, 0, 0, 0, 0], "Co from the precursor alone, with no sink for its carbon": [0, 0, 0, 0, 0, 0, 0.0087], "Co from the precursor alone, if its residues can form solids, and its carbon graphite, with no barrier": [0, 0, 0, 0, 0, 0, 0.013], "still_changing_in_the_last_cycle": "50 to 75 °C", "earlier_cycles_that_did_grow_where_the_last_doesn't,_if_ten_or_more": {"50 °C": 13, "75 °C": 55, "100 °C": 13}, "C left in broken ligands by its first dose": [32, 38, 38, 38, 38, 38, 35], "at_400_°C_where_the_cycles_give_no_growth": {"left_on_each_nm2": {"Si*": 3.6, "CHCC*": 3.1, "cyclo[CH(Si)CHCHCHCH]*": 2.3, "CHCHCCHCH*": 2.1}, "most_limiting_step": "None was confirmed. Making (Cp)* → CHCHCHCHCH* ten times faster both ways raises the growth a few cycles later from 2.1e-06 to 1.1e-05, the most of 32 tried that pile up no residue, but that gain fades. Over the last 20 of 200 more cycles the mean growth is 4.2e-07 with that haste, and 2.9e-07 without. No other step was followed so long."}}, "RPBE": {"outcomes": {"50 to 75 °C": "no growth of CoSi2", "100 to 650 °C": "no growth of CoSi2, with solid C favoured"}, "°C": [100, 150, 200, 250, 300, 350, 400], "Co in a cycle": [0, 0.0053, 0, 0, 0.02, 0.015, 0], "Si in a cycle": [0, 0, 0, 0, 0.04, 0.032, 0], "Co from the precursor alone, with no sink for its carbon": [0, 0, 0.011, 0, 0, 0.0052, 0.0063], "Co from the precursor alone, if its residues can form solids, and its carbon graphite, with no barrier": [0, 0, 0.011, 0, 0, 0, 0.021], "still_changing_in_the_last_cycle": "175 and 275 to 375 °C", "earlier_cycles_that_did_grow_where_the_last_doesn't,_if_ten_or_more": {"250 °C": 12, "275 °C": 13, "300 °C": 13, "325 °C": 14, "350 °C": 29, "375 °C": 20}, "C left in broken ligands by its first dose": [15, 18, 13, 10, 9.6, 9.1, 7.7], "at_400_°C_where_the_cycles_give_no_growth": {"left_on_each_nm2": {"Si*": 7.9, "CHCC*": 5.3, "Co*": 2.4, "cyclo[CH(Si)CHCHCHCH]*": 1.4}, "most_limiting_step": "None was confirmed. Making SiH2I2* → SiHI2* + H* ten times faster both ways raises the growth a few cycles later from 0.0013 to 0.0075, the most of 10 tried that pile up no residue, but that gain fades. Over the last 20 of 200 more cycles the mean growth is 0.0012 with that haste, and 0.0006 without. No other step was followed so long."}}, "rev-vdW-DF2, if every adsorbate crowds every other": {"50 to 75 °C": "no growth of CoSi2", "100 to 650 °C": "no growth of CoSi2, with solid C favoured"}, "rev-vdW-DF2, if a metal atom can join or leave the film with one halogen, as at a kink": {"50 °C": "no growth of CoSi2", "75 to 650 °C": "no growth of CoSi2, with solid C favoured"}}, "one_simulated_cycle": {"about": "Cycle 100 of rev-vdW-DF2's simulation at 400 °C, on each nm². Only the largest amounts are given.", "doses": [{"dose": "CoCp(CO)2", "gases_given_off_less_taken_up": {}, "left_after_its_purge": {"Si*": 4.8, "CHCHCCHCH*": 3.9, "cyclo[CH(Si)CHCHCHCH]*": 2.1, "CHCC*": 1.2}, "change_in_solids": {}}, {"dose": "SiH2I2", "gases_given_off_less_taken_up": {"H2(g)": 0.1, "SiH2I2(g)": -0.1, "SiI2(g)": 0.1}, "left_after_its_purge": {"Si*": 4.8, "CHCHCCHCH*": 3.9, "cyclo[CH(Si)CHCHCHCH]*": 2.1, "CHCC*": 1.2}, "change_in_solids": {}}]}, "simulated_window_up_to_400_°C": {"rev-vdW-DF2": "none", "r²SCAN+rVV10": "none", "optB88-vdW": "none", "RPBE": "none", "agreement": "No functional has one.", "rev-vdW-DF2, if every adsorbate crowds every other": "none", "rev-vdW-DF2, if a metal atom can join or leave the film with one halogen, as at a kink": "none"}}